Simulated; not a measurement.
{"formula": "K3NaCe2S6", "space_group": "C2/m", "property": "relaxed structure and formation energy", "method": {"name": "r²SCAN+rVV10", "program": "dft", "known_error": "On compounds with a large volume per atom in our tests, it missed measured formation enthalpies by 0.06 eV per atom and volumes by 1.7% on average. Its competing phases and elements may have used any of our builds. Put on one zero, their energies agreed within 0.13 meV per atom in nine of ten, but about one magnetic run in fifty ended in another state."}, "notes": ["A learned potential took the relaxation's first steps, and DFT finished it. No distortion of lower symmetry was looked for, except any that an order of spins or orbitals brings, so the crystal may be unstable against one.", "The hull is built from a list of measured and predicted phases of these elements, in the same method. Most of those were relaxed by a learned potential and then loosely by DFT, which in a few left the potential's cell as it was.", "A label such as K1 counts that element's sites, in the structure's order.", "The formation energy is relative to bcc K, bcc Na, fcc Ce and orthorhombic S₈.", "Our list of phases has no other structure of this formula, so none was compared.", "r²SCAN leaves the 4f electron of trivalent Ce at the Fermi level, which can make an insulator a metal. A partly filled 4f shell has several states in r²SCAN, and a calculation can end in one that is up to 0.1 eV per atom above the lowest.", "The gap in r²SCAN+rVV10 is typically 20 to 30% too narrow, by our tests."], "caution": "Some of these results are doubtful; see the notes after them.", "structure": {"cell": {"a": 7.139, "b": 12.357, "c": 7.584, "beta": 108.17}, "sites": [["K", "2a", 0, 0, 0], ["K", "4g", 0, 0.3424, 0], ["Na", "2d", 0, 0.5, 0.5], ["Ce", "4h", 0, 0.1674, 0.5], ["S", "4i", 0.2131, 0, 0.7033], ["S", "8j", 0.2476, 0.3216, 0.7073]], "relaxed_in": "r²SCAN+rVV10", "before_relaxation": {"source": "a calculated one from the Alexandria database", "space_group": "C2/m", "cell": {"a": 7.216, "b": 12.498, "c": 7.681, "beta": 108.24}, "sites": [["K", "2a", 0, 0, 0], ["K", "4g", 0, 0.3415, 0], ["Na", "2d", 0, 0.5, 0.5], ["Ce", "4h", 0, 0.1673, 0.5], ["S", "4i", 0.2096, 0, 0.7018], ["S", "8j", 0.2481, 0.3201, 0.704]]}}, "values": {"formation_energy_eV_per_atom": -1.841, "energy_above_hull_meV_per_atom": 0, "cohesive_energy_eV_per_atom": 4.43, "band_gap_eV": 1.56, "gap_is_direct": false, "least_direct_gap_eV": 1.59, "density_g_per_cm3": 3.2, "volume_Å3_per_atom": 26.49, "magnetic_order": "none", "dimensions_of_bonding": 3, "is_polar": false, "nearest_neighbours_Å": {"Ce–S": 2.74, "Na–S": 2.92, "K–S": 3.08}, "neighbours": {"K1": "6 S (2 at 3.08 and 4 at 3.25 Å) [KS₆ octahedron, angles 78 to 102°]", "K2": "6 S (2 at 3.13, 2 at 3.19 and 2 at 3.25 Å) [KS₆ octahedron, angles 77 to 105°]", "Na": "6 S (2 at 2.92 and 4 at 2.95 Å) [NaS₆ octahedron, angles 83 to 97°]", "Ce": "6 S at 2.74 Å [CeS₆ octahedron, angles 82 to 94°]", "S1": "2 Ce at 2.74 Å, 1 Na at 2.92 Å and 3 K (1 at 3.08 and 2 at 3.19 Å)", "S2": "2 Ce at 2.74 Å, 1 Na at 2.95 Å and 3 K (1 at 3.13 and 2 at 3.25 Å)"}, "shortest_distances_of_other_pairs_Å": {"K–K": 3.9}, "lowest_mixture_of_other_formulas": [{"formula": "K2CeS3", "space_group": "C2/m", "share_of_atoms": 0.75, "formation_energy_eV_per_atom": -1.848, "structure_is_from": "Alexandria"}, {"formula": "Na2CeS3", "space_group": "C2/m", "share_of_atoms": 0.25, "formation_energy_eV_per_atom": -1.79, "structure_is_by_analogy": true}], "energy_above_that_mixture_meV_per_atom": -8}, "notes_on_the_results": {"notes": ["Through its 6 S, Na shares edges with 6 Ce. Through its 6 S, Ce shares edges with 3 Na and 3 Ce. That count leaves out K.", "The relaxed crystal is itself among the listed phases, one from Alexandria.", "No moments survive from a start with parallel spins.", "The band gap is indirect, from the zone-boundary point k = (0.5, 0.5, 0) to the zone-boundary point k = (0, 0, 0.5). The least direct gap lies at a point near k = (0.39, 0.39, −0.12). Here k is in the reciprocal axes of the conventional cell.", "Its Ce comes out tetravalent, with no moment, which is doubtful in a compound without N, O, F or Cl: in our tests Ce was trivalent in all 30 such compounds that had a gap and a measured structure, though most of their formulas ask for that. So the real crystal, if it exists, may have moments on Ce, and then a narrower gap or none, whatever the method's usual error."]}, "run_times": {"relaxation_and_ground_state": ["The learned potential PET-MAD, first guess at the structure, which DFT may not use (12 atoms): 11 s on 4 vCPUs (Intel Xeon).", "r²SCAN+rVV10 single point (12 atoms, 30 k-points, spin-polarised): 28 s on 4 vCPUs (Intel Xeon).", "r²SCAN+rVV10 single point (12 atoms, 135 k-points): 6 s on 16 vCPUs (AMD EPYC).", "r²SCAN+rVV10 relaxation (12 atoms, 30 k-points, 5 steps): 7 s on 16 vCPUs (AMD EPYC).", "r²SCAN+rVV10 single point with band energies, 3 runs (12 atoms, 30 k-points): from 5 s (bands at 34 k-points) to 7 s (bands at 72 k-points) on 16 vCPUs (AMD EPYC), summing to 19 s.", "Together these used 11 vCPU-minutes."]}}